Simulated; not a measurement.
{"formula": "C6H18Cl2N18O4Zn", "space_group": "P3", "property": "electric field gradients and quadrupole couplings", "method": {"name": "r²SCAN+rVV10", "program": "dft", "known_error": "In our tests on 74 crystals, 83 quadrupole couplings of various elements lay typically 10% from the measured ones, and within 25% four times in five, though small ones can be far off."}, "notes": ["The gradients are for atoms at rest. Vzz is the tensor's principal value of largest size. A coupling is the size of eQVzz/h, for the isotope's tabulated quadrupole moment Q (Stone, IAEA, INDC(NDS)-0833, 2021). A site's number counts its element's sites in the structure's order.", "Our tests had no ²H, and no ¹⁴N in a molecule. Where water or a CH₃, NH₃ or NH₄ group turns, a measured coupling is an average, and can be far smaller.", "The remaining notes are on the crystal's structure and ground state.", "In a crystal of molecules, the gap in r²SCAN+rVV10 was typically 35 to 45% narrower than by G₀W₀ in our tests."], "caution": "Some of these results are doubtful; see the notes after them.", "values": {"sites": {"Zn": {"Vzz_1e21_V_per_m2": 1.85, "asymmetry": 0.0, "isotope": "67Zn", "quadrupole_coupling_size_MHz": 5.47, "highest_NQR_line_MHz": 1.64}, "C1": {"Vzz_1e21_V_per_m2": -2.75, "asymmetry": 0.04}, "C2": {"Vzz_1e21_V_per_m2": -1.47, "asymmetry": 0.61}, "O1": {"Vzz_1e21_V_per_m2": 19.5, "asymmetry": 0.0, "isotope": "17O", "quadrupole_coupling_size_MHz": 12.1, "highest_NQR_line_MHz": 3.62}, "O2": {"Vzz_1e21_V_per_m2": 19.7, "asymmetry": 0.02, "isotope": "17O", "quadrupole_coupling_size_MHz": 12.2, "highest_NQR_line_MHz": 3.66}, "N1": {"Vzz_1e21_V_per_m2": 7.69, "asymmetry": 0.24, "isotope": "14N", "quadrupole_coupling_size_MHz": 3.8, "highest_NQR_line_MHz": 3.08}, "N2": {"Vzz_1e21_V_per_m2": -8.54, "asymmetry": 0.74, "isotope": "14N", "quadrupole_coupling_size_MHz": 4.22, "highest_NQR_line_MHz": 3.94}, "N3": {"Vzz_1e21_V_per_m2": -10.1, "asymmetry": 0.93, "isotope": "14N", "quadrupole_coupling_size_MHz": 4.99, "highest_NQR_line_MHz": 4.9}, "N4": {"Vzz_1e21_V_per_m2": -12.4, "asymmetry": 0.55, "isotope": "14N", "quadrupole_coupling_size_MHz": 6.13, "highest_NQR_line_MHz": 5.43}, "N5": {"Vzz_1e21_V_per_m2": -8.81, "asymmetry": 0.47, "isotope": "14N", "quadrupole_coupling_size_MHz": 4.35, "highest_NQR_line_MHz": 3.78}, "N6": {"Vzz_1e21_V_per_m2": -12.2, "asymmetry": 0.87, "isotope": "14N", "quadrupole_coupling_size_MHz": 6.04, "highest_NQR_line_MHz": 5.84}, "H1": {"Vzz_1e21_V_per_m2": 3.42, "asymmetry": 0.18, "isotope": "2H", "quadrupole_coupling_size_MHz": 0.236, "highest_NQR_line_MHz": 0.188}, "H2": {"Vzz_1e21_V_per_m2": 2.76, "asymmetry": 0.09, "isotope": "2H", "quadrupole_coupling_size_MHz": 0.191, "highest_NQR_line_MHz": 0.147}, "H3": {"Vzz_1e21_V_per_m2": 3.28, "asymmetry": 0.14, "isotope": "2H", "quadrupole_coupling_size_MHz": 0.226, "highest_NQR_line_MHz": 0.178}, "H4": {"Vzz_1e21_V_per_m2": 3.32, "asymmetry": 0.14, "isotope": "2H", "quadrupole_coupling_size_MHz": 0.229, "highest_NQR_line_MHz": 0.18}, "H5": {"Vzz_1e21_V_per_m2": 3.14, "asymmetry": 0.21, "isotope": "2H", "quadrupole_coupling_size_MHz": 0.217, "highest_NQR_line_MHz": 0.174}, "H6": {"Vzz_1e21_V_per_m2": 3.24, "asymmetry": 0.19, "isotope": "2H", "quadrupole_coupling_size_MHz": 0.224, "highest_NQR_line_MHz": 0.179}, "Cl1": {"Vzz_1e21_V_per_m2": -0.34, "asymmetry": 0.0, "Vzz_axis": "along c (towards a neighbouring O)", "isotope": "35Cl", "quadrupole_coupling_size_MHz": 0.667, "highest_NQR_line_MHz": 0.333}, "Cl2": {"Vzz_1e21_V_per_m2": 1.53, "asymmetry": 0.0, "Vzz_axis": "along c", "isotope": "35Cl", "quadrupole_coupling_size_MHz": 3.02, "highest_NQR_line_MHz": 1.51}}}, "structure": {"cell": {"a": 9.204, "c": 6.124}, "sites": [["Zn", "1a", 0, 0, 0], ["C", "3d", 0.0643, 0.4025, 0.6109], ["C", "3d", 0.3198, 0.0245, 0.9329], ["O", "1b", "1/3", "2/3", 0.8927], ["O", "3d", 0.1883, 0.6736, 0.2083], ["N", "3d", 0.0401, 0.2121, 0.8372], ["N", "3d", 0.096, 0.2801, 0.6304], ["N", "3d", 0.2311, 0.125, 0.2192], ["N", "3d", 0.352, 0.0861, 0.1378], ["N", "3d", 0.4288, 0.0131, 0.795], ["N", "3d", 0.4745, 0.402, 0.8386], ["H", "3d", 0.0278, 0.6443, 0.836], ["H", "3d", 0.0926, 0.4843, 0.4718], ["H", "3d", 0.204, 0.0823, 0.376], ["H", "3d", 0.2802, 0.2521, 0.22], ["H", "3d", 0.4735, 0.165, 0.183], ["H", "3d", 0.488, 0.3374, 0.7118], ["Cl", "1b", "1/3", "2/3", 0.129], ["Cl", "1c", "2/3", "1/3", 0.4294]], "relaxed_in": "r²SCAN+rVV10", "starting_structure": "a measured one from the Crystallography Open Database"}, "ground_state": {"method": "r²SCAN+rVV10", "program": "dft", "energy_above_hull_meV_per_atom": 434, "magnetic_order": "none"}, "notes_on_the_results": {"notes": ["By Löwdin's projections, Cl1's p orbital along the axis of Vzz holds 1.01 electrons, and the two across it 1.01 each on average; Cl2's p orbital along the axis of Vzz holds 1.87 electrons, and the two across it 1.91 each on average. These counts move charge from anions to cations, so they compare only between sites with like neighbours, and to about 0.03 electron. In our tests an imbalance of under 0.2 electron followed the gradient poorly.", "Where the asymmetry is near 1, Vzz's sign and axis say little.", "The remaining notes are on the crystal's structure and ground state.", "Its volume ends 6% smaller than in the measured structure from which it began. The calculation leaves out thermal and zero-point expansion."]}, "run_times": {"this_property": ["r²SCAN+rVV10 single point with electric field gradients (49 atoms, 96 k-points): 21 s on 16 vCPUs (AMD EPYC).", "r²SCAN+rVV10 single point (49 atoms, 96 k-points): 32 s on 16 vCPUs (AMD EPYC).", "Together these used 14 vCPU-minutes."]}}